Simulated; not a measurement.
{"formula": "K2UOSe3", "space_group": "Immm", "property": "effective masses", "method": {"name": "r²SCAN+rVV10 without spin–orbit coupling or phonons, as the bare bands' conductivity masses, averaged over each edge's carriers at 300 K", "program": "The DFT code and BoltzTraP2 26.3.1"}, "notes": ["A carrier's mass is the harmonic mean over directions.", "The distance to the next band is the least at one k-point, among the states within 0.1 eV of the edge.", "Values are capped at 50 mₑ. A heavier mass is only rough, and the interpolation's noise can make it far too light.", "In reality an actinide's 5f bands are much changed by spin–orbit coupling and by correlation, which are left out, so the figures for any edge that is made of them are only a rough guide.", "Coordinates of k are in the reciprocal axes of the conventional cell.", "The remaining notes are on the crystal's structure and ground state.", "The ground state's two gaps alone don't show whether spin–orbit coupling has inverted the bands.", "With spin–orbit coupling a gap in r²SCAN+rVV10 is usually too narrow, unless the bands are inverted, so it needn't be nearer the real one than the gap without."], "caution": "Some of these results are doubtful; see the notes after them.", "structure": {"cell": {"a": 4.149, "b": 5.46, "c": 17.142}, "sites": [["K", "4i", 0, 0, 0.3451], ["U", "2a", 0, 0, 0], ["O", "2b", 0, 0.5, 0.5], ["Se", "2d", 0.5, 0, 0.5], ["Se", "4i", 0, 0, 0.1532]], "relaxed_in": "r²SCAN+rVV10", "starting_structure": "a calculated one from the Alexandria database"}, "values": {"electron_mass_mₑ": 3.2, "electron_masses_by_direction_mₑ": {"along b": 1.6, "along a": 3.3, "along c": "over 50"}, "electron_density_of_states_mass_mₑ": 5.3, "effective_density_of_conduction_states_at_300_K_per_cm3": 3.1e+20, "conduction_bottom_at": "zone-boundary point k = (0.5, 0.5, 0)", "distance_to_the_next_conduction_band_eV": 0.0, "hole_mass_mₑ": 1.1, "hole_masses_by_direction_mₑ": {"along b": 0.41, "along c": 6.5, "along a": 6.6}, "hole_density_of_states_mass_mₑ": 2.8, "effective_density_of_valence_states_at_300_K_per_cm3": 1.2e+20, "valence_top_at": "zone-boundary point k = (0.5, 0.5, 0)", "distance_to_the_next_valence_band_eV": 0.62}, "ground_state": {"method": "r²SCAN+rVV10", "program": "dft", "energy_above_hull_meV_per_atom": 89, "magnetic_order": "none"}, "notes_on_the_results": {"notes": ["Electrons, whose edge lies at the zone-boundary point k = (0.5, 0.5, 0): 1.62 mₑ along b, 3.26 along a and 1500 along c, with a harmonic mean of 3.25. Their density-of-states mass, with all bands and valleys, is 5.31 mₑ. At the edge's own wavevector, the next band lies 0.06 eV higher. Among the states within 0.1 eV of the edge, that vertical distance falls to zero.", "The remaining notes are on the crystal's structure and ground state.", "At its size, the gap in r²SCAN+rVV10 is typically 20 to 40% too narrow, by our tests, and can be under half the real one."], "on_the_method": {"known_error": "We have no test on bands as narrow as its electrons', whose masses depend strongly on the functional, and whose real carriers often hop as small polarons."}}, "run_times": {"this_property": ["r²SCAN+rVV10 single point with band energies, 2 runs (7 atoms, 120 k-points): 13 s (bands at 1 k-point) and 20 s (bands at 59 k-points) on 4 vCPUs (Intel Xeon).", "r²SCAN+rVV10 single point with band energies, 5 runs (7 atoms, 120 k-points): from 7 s (bands at 260 k-points) to 17 s (bands at 320 k-points) on 16 vCPUs (Intel Xeon), summing to 54 s.", "BoltzTraP2, band interpolation and Boltzmann transport (7 atoms, 7 bands, 806 irreducible k-points): 25 s on 4 vCPUs (Intel Xeon).", "Together these used 18 vCPU-minutes."]}}